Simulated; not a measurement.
{"formula": "Sr2LaTaN4", "space_group": "Pmn2_1", "property": "spontaneous polarisation and its reversal", "method": {"name": "r²SCAN, by the Berry phase along a path from a relaxed non-polar structure, at 0 K", "program": "The DFT code, with our own scripts for that structure, the path, the branch and the barrier", "known_error": "In our tests on 22 ferroelectric phases, the polarisation at 0 K was typically 28% from the one measured at finite temperature and usually too high, by half or more in all five with barriers under 5 meV per atom. At worst it was 6.6 times the measured one in SrBi₂Ta₂O₉ and 3.5 times in Sn₂P₂S₆, or 1.9 and 2.3 times other published values, which we took up only after seeing those misses. No measurement tests the barrier or the field."}, "notes": ["The polarisation is the change from the reference, a non-polar structure halfway to the reversed crystal, on the one branch that the Berry phase follows over 7 points of a path from there to the crystal, which are interpolated and not relaxed. It is the charge that this route carries, and one that moves other atoms, or turns whole molecules, can give another size or the opposite sign.", "The reference was relaxed with its symmetry held, and is given with its own axes, origin and order of sites.", "The shifts of the crystal's sites run from the reference to the crystal, and are measured from the mean of the N atoms.", "The reference is the top of the path. Another route could be easier.", "The ideal field comes from the path's steepest slope of the energy against the polarisation, with the whole crystal turning over at once. Real crystals switch at far lower fields, by moving the walls between domains, if they don't break down first.", "The search went on to far references, which take a large shear, or a shift of over 1.2 Å for some atom or 0.56 Å as a root mean square.", "Of four far references that were found, DFT was given only the two that a learned potential, PET-OMat, chose after relaxing each itself. No value here is the potential's.", "References were sought only in the crystal's primitive cell. An antipolar order that needs a larger cell wasn't tried, and could lie far lower, even below the crystal.", "The values leave out spin–orbit coupling.", "The remaining notes are on the crystal's structure and ground state.", "The gap in r²SCAN is typically 20 to 30% too narrow, by our tests."], "values": {"spontaneous_polarisation_μC_per_cm2": 66.5, "switching_barrier_upper_bound_meV_per_atom": 130, "polar_well_depth_upper_bound_meV_per_atom": 130, "ideal_switching_field_upper_bound_MV_per_cm": 27.9, "its_components_along_the_axes_μC_per_cm2": {"c": -66.5}, "quanta_between_branches_μC_per_cm2": {"c": 29.2}, "shifts_along_the_polarisation_Å": {"Sr": 0.42, "La": 0.45, "Ta": 0.58, "N1": 0.07, "N2": -0.35, "N3": 0.14}, "reference_band_gap_eV": 1.86, "reference_energy_above_the_crystal_meV_per_atom": 130, "reference_structure": {"space_group": "Pmmn", "origin_choice": 2, "cell": {"a": 4.965, "b": 8.122, "c": 7.424}, "sites": [["Sr", "4e", 0.25, 0.5049, 0.1654], ["La", "2a", 0.25, 0.25, 0.6358], ["Ta", "2b", 0.25, 0.75, 0.6756], ["N", "2a", 0.25, 0.25, 0.3354], ["N", "2b", 0.25, 0.75, 0.4098], ["N", "4e", 0.25, 0.5409, 0.8045]]}}, "structure": {"cell": {"a": 7.745, "b": 7.073, "c": 5.701}, "sites": [["Sr", "4b", 0.2449, 0.167, 0], ["La", "2a", 0, 0.3609, 0.4941], ["Ta", "2a", 0, 0.6735, 0.9721], ["N", "2a", 0, 0.405, 0.0621], ["N", "2a", 0, 0.6662, 0.6345], ["N", "4b", 0.2183, 0.8053, 0.0495]], "relaxed_in": "r²SCAN", "starting_structure": "a calculated one from the Alexandria database"}, "ground_state": {"method": "r²SCAN", "program": "dft", "energy_above_hull_meV_per_atom": 18, "magnetic_order": "none"}, "notes_on_the_results": {"notes": ["The path has a gap at every point that was calculated.", "A far one, in space group Pmna, lies 753 meV per atom above the crystal. It gives no polarisation, since it has no gap, or one under 0.15 eV, in r²SCAN (whose gaps are usually too narrow)."]}, "run_times": {"this_property": ["r²SCAN relaxation, 2 runs (16 atoms, 36 k-points): 24 s (8 steps) and 35 s (13 steps) on 4 vCPUs (AMD EPYC).", "r²SCAN relaxation, 4 runs (16 atoms): from 7 s (45 k-points, 2 steps) to 19 s (36 k-points, 16 steps) on 16 vCPUs (AMD EPYC), summing to 48 s.", "r²SCAN single point (16 atoms, 144 k-points): 21 s on 4 vCPUs (AMD EPYC).", "r²SCAN single point, 2 runs (16 atoms): 10 s (144 k-points) and 12 s (336 k-points) on 16 vCPUs (AMD EPYC).", "r²SCAN single point with band energies (16 atoms, 45 k-points, bands at 72 k-points): 10 s on 16 vCPUs (AMD EPYC).", "r²SCAN single point with band energies (16 atoms, 45 k-points, bands at 4 k-points): 11 s on 4 vCPUs (AMD EPYC).", "r²SCAN single point with Berry-phase polarisation, 7 runs (16 atoms, 175 k-points): 26 to 35 s each on 4 vCPUs (AMD EPYC), summing to 3.6 min.", "The learned potential PET-OMat, screening of polarisation-switching paths (16 atoms, 4 paths): 27 s on 4 vCPUs (AMD EPYC).", "Together these used 43 vCPU-minutes."]}}